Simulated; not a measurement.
{"formula": "BaOs2O6", "space_group": "P-31m", "property": "altermagnetism and spin splitting", "method": {"name": "r²SCAN", "program": "dft", "known_error": "Its classing of a given order agreed with a second analysis for all 137 antiferromagnets in our tests, so it is as sure as the calculated order and structure."}, "notes": ["These values belong to the calculated collinear order, which may well not be the real one, and another order would have others.", "The values leave out spin–orbit coupling.", "The remaining notes are on the crystal's structure and ground state.", "The magnetic orders were compared without spin–orbit coupling, which is strong on Os, and can change which is lowest.", "r²SCAN can choose the wrong magnetic order, or give one to a crystal that really has none."], "caution": "The crystal's structure or ground state is in some doubt; see the notes after the results.", "values": {"is_altermagnet": false, "largest_spin_moment_within_a_sphere_μB": 1.16}, "structure": {"cell": {"a": 5.313, "c": 5.614}, "sites": [["Ba", "1a", 0, 0, 0], ["Os", "2d", "1/3", "2/3", 0.5], ["O", "6k", 0.3828, 0, 0.3134]], "relaxed_in": "r²SCAN", "starting_structure": "a calculated one, made by putting other elements into a structure from the Materials Project or the Crystallography Open Database and relaxing it with the learned potential PET-OMat"}, "ground_state": {"method": "r²SCAN", "program": "dft", "energy_above_hull_meV_per_atom": 36, "magnetic_order": "antiferromagnetic"}, "notes_on_the_results": {"notes": ["In the calculated order, spins are opposed in all of the Os–Os pairs at 3.07 Å. The real crystal's pattern can be another.", "It isn't an altermagnet, since an inversion takes one spin's atoms to the other's, which makes the two spins' bands the same at every k-point. None of the orders that were searched is one.", "The remaining notes are on the crystal's structure and ground state.", "The crystal lies 36 meV per atom above another structure of this formula, one built by analogy with a form of KOs₂O₆, in space group P-1.", "Without a U, the gap in r²SCAN of a compound with moments on an open d shell can be several times too narrow."]}}